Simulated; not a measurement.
{"formula": "Na2HgGaF8", "space_group": "Cmmm", "property": "electric field gradients and quadrupole couplings", "method": {"name": "r²SCAN", "program": "dft", "known_error": "These runs use the DFT code's usual PAW data, as the ground state did."}, "notes": ["The gradients are for atoms at rest. Vzz is the tensor's principal value of largest size. A coupling is the size of eQVzz/h, for the isotope's tabulated quadrupole moment Q (Stone, IAEA, INDC(NDS)-0833, 2021). A site's number counts its element's sites in the structure's order.", "Spin–orbit coupling is left out, which can move the gradients at and beside Hg. In our tests it moved some heavy elements' by next to nothing, and Bi's in Bi₂Se₃ by over half.", "We haven't compared a gradient at Hg with measurement, so the known error doesn't cover it.", "The gradients are those of the magnetic state, whose order, uneven filling of the orbitals or slight distortion can give a site a gradient or an asymmetry that the structure's symmetry forbids. Where it makes a site's atoms differ, the largest is given. An NQR line leaves out the hyperfine field of that order, which would split it.", "The remaining notes are on the crystal's structure and ground state.", "r²SCAN can choose the wrong magnetic order, or give one to a crystal that really has none."], "caution": "Some of these results are doubtful; see the notes after them.", "values": {"sites": {"Na": {"Vzz_1e21_V_per_m2": -0.22, "asymmetry": 0.27, "isotope": "23Na", "quadrupole_coupling_size_MHz": 0.553, "highest_NQR_line_MHz": 0.28}, "Hg": {"Vzz_1e21_V_per_m2": -5.47, "asymmetry": 0.45, "Vzz_axis": "along c", "isotope": "201Hg", "quadrupole_coupling_size_MHz": 51.2, "highest_NQR_line_MHz": 26.4}, "Ga": {"Vzz_1e21_V_per_m2": -8.16, "asymmetry": 0.48, "isotope": "69Ga", "quadrupole_coupling_size_MHz": 33.7, "highest_NQR_line_MHz": 17.5}, "F1": {"Vzz_1e21_V_per_m2": 21.2, "asymmetry": 0.03}, "F2": {"Vzz_1e21_V_per_m2": 10.9, "asymmetry": 0.13}, "F3": {"Vzz_1e21_V_per_m2": -9.86, "asymmetry": 0.82}}}, "structure": {"cell": {"a": 6.845, "b": 7.147, "c": 6.677}, "sites": [["Na", "4k", 0, 0, 0.2692], ["Hg", "2b", 0.5, 0, 0], ["Ga", "2c", 0.5, 0, 0.5], ["F", "4g", 0.2054, 0, 0], ["F", "4h", 0.232, 0, 0.5], ["F", "8n", 0, 0.3189, 0.2828]], "relaxed_in": "r²SCAN", "starting_structure": "a calculated one from the Alexandria database"}, "ground_state": {"method": "r²SCAN", "program": "dft", "energy_above_hull_meV_per_atom": 37, "magnetic_order": "antiferromagnetic"}, "notes_on_the_results": {"notes": ["Where the asymmetry is near 1, Vzz's sign and axis say little.", "The remaining notes are on the crystal's structure and ground state.", "At its size, the gap in r²SCAN is typically 20 to 40% too narrow, by our tests, and can be under half the real one."]}, "run_times": {"this_property": ["r²SCAN single point with electric field gradients (24 atoms, 128 k-points, spin-polarised): 10 s on 16 vCPUs (Intel Xeon)."]}}